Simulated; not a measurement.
{"formula": "Ta5VIr2", "space_group": "P-4m2", "property": "plasma frequency and Fermi velocity", "method": {"name": "r²SCAN", "program": "The DFT code and BoltzTraP2 26.3.1", "known_error": "In our tests on 28 metals, its plasma frequencies missed the measured ones by 13% in the median and were mostly too high, most of all in the magnets Fe and FeSn, at 1.7 and 2.6 times the measured."}, "notes": ["BoltzTraP2 interpolated the bands from 384 irreducible k-points. The sums over the Fermi surface are at 300 K, without spin–orbit coupling. The plasma frequency is Drude's, unscreened. All electrons are taken to have one mean free path λ, which isn't calculated. Correlations that make electrons heavier are left out."], "values": {"plasma_frequency_eV": 3.72, "rms_fermi_velocity_1e5_m_per_s": 4.96, "resistivity_times_mean_free_path_1e-16_ohm_m2": 18.1, "lowest_plasma_frequency_eV": 3.71, "highest_plasma_frequency_eV": 3.74, "resistivity_times_mean_free_path_along_best_axis_1e-16_ohm_m2": 17.9, "resistivity_times_mean_free_path_along_worst_axis_1e-16_ohm_m2": 18.3}, "structure": {"cell": {"a": 5.108, "c": 5.041}, "sites": [["Ta", "1a", 0, 0, 0], ["Ta", "4k", 0.2496, 0.5, 0.2526], ["V", "1d", 0, 0, 0.5], ["Ir", "2g", 0, 0.5, 0.7499]], "relaxed_in": "r²SCAN", "starting_structure": "a calculated one from the Open Quantum Materials Database"}, "ground_state": {"method": "r²SCAN", "program": "dft", "energy_above_hull_meV_per_atom": 27, "magnetic_order": "none"}, "notes_on_the_results": {"notes": ["The plasma frequency is 3.71 eV in the ab plane and 3.74 along c, with a root mean square of 3.72. On their own k-mesh, these sums have 0.35 states per eV and atom at the Fermi level.", "The resistivity times λ is 18.3 × 10⁻¹⁶ Ω m² in the ab plane and 17.9 along c, with a harmonic mean of 18.1."]}, "run_times": {"this_property": ["r²SCAN single point with band energies, 2 runs (8 atoms, 320 k-points): 20 s (bands at 70 k-points) and 29 s (bands at 150 k-points) on 4 vCPUs (AMD EPYC).", "r²SCAN single point with band energies, 3 runs (8 atoms, 320 k-points): from 14 s (bands at 384 k-points) to 17 s (bands at 320 k-points) on 16 vCPUs (AMD EPYC), summing to 47 s.", "BoltzTraP2, band interpolation and Boltzmann transport, 3 runs (8 atoms, 6 bands): from 5 s (150 irreducible k-points) to 6 s (384 irreducible k-points) on 4 vCPUs (AMD EPYC), summing to 17 s.", "Together these used 17 vCPU-minutes."]}}